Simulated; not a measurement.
{"formula": "Mg3Au2Ga", "space_group": "Immm", "property": "electric field gradients and quadrupole couplings", "method": {"name": "r²SCAN", "program": "dft", "known_error": "These runs use's own PAW data, which differ from the ground state's."}, "notes": ["The gradients are for atoms at rest. Vzz is the tensor's principal value of largest size. A coupling is the size of eQVzz/h, for the isotope's tabulated quadrupole moment Q (Stone, IAEA, INDC(NDS)-0833, 2021). A site's number counts its element's sites in the structure's order.", "Spin–orbit coupling is left out, which can move the gradients at and beside Au. In our tests it moved some heavy elements' by next to nothing, and Bi's in Bi₂Se₃ by over half."], "caution": "Some of these results are doubtful; see the notes after them.", "values": {"sites": {"Mg1": {"Vzz_1e21_V_per_m2": 1.07, "asymmetry": 0.4, "isotope": "25Mg", "quadrupole_coupling_size_MHz": 5.14, "highest_NQR_line_MHz": 1.5}, "Mg2": {"Vzz_1e21_V_per_m2": -0.49, "asymmetry": 0.97, "isotope": "25Mg", "quadrupole_coupling_size_MHz": 2.36, "highest_NQR_line_MHz": 0.628}, "Au": {"Vzz_1e21_V_per_m2": -4.13, "asymmetry": 0.54, "Vzz_axis": "along c (towards a neighbouring Mg)", "isotope": "197Au", "quadrupole_coupling_size_MHz": 54.7, "highest_NQR_line_MHz": 28.6}, "Ga": {"Vzz_1e21_V_per_m2": -3.09, "asymmetry": 0.3, "isotope": "69Ga", "quadrupole_coupling_size_MHz": 12.8, "highest_NQR_line_MHz": 6.48}}}, "structure": {"cell": {"a": 3.988, "b": 3.969, "c": 14.404}, "sites": [["Mg", "2a", 0, 0, 0], ["Mg", "4j", 0.5, 0, 0.3196], ["Au", "4j", 0.5, 0, 0.1311], ["Ga", "2c", 0.5, 0.5, 0]], "relaxed_in": "r²SCAN", "starting_structure": "a calculated one from the Alexandria database"}, "ground_state": {"method": "r²SCAN", "program": "dft", "energy_above_hull_meV_per_atom": 52, "magnetic_order": "none"}, "notes_on_the_results": {"notes": ["At Au, a coarser mesh of k-points changes the gradient by 8%.", "By Löwdin's projections in the DFT code, Au's d orbitals hold 9.77 electrons, and dxy + dx²−y² − (dxz + dyz)/2 − dz² is +0.02, with z along the axis of Vzz. These counts move charge from anions to cations, so they compare only between sites with like neighbours, and to about 0.03 electron. A positive imbalance makes Vzz more positive, but uneven p orbitals, which aren't counted, often outweigh it.", "The gradient at Au is less sure than the known error says. Those of linear gold(I) were 11 to 38% too small, and those of square-planar gold(III) up to 1.9 mm/s off, most of all where the measured one is near zero.", "At Mg1, Mg2 and Ga, a coarser mesh of k-points may change the gradient by up to a quarter, or by 0.04 × 10²¹ V/m² where it is small.", "Where the asymmetry is near 1, Vzz's sign and axis say little.", "The remaining notes are on the crystal's structure and ground state.", "Another structure of this formula, one from Alexandria in space group P4/mmm, lies 19 meV per atom below the crystal."]}, "run_times": {"this_property": ["r²SCAN single point with electric field gradients (6 atoms, 3,456 k-points): 2.1 min on 4 vCPUs (Intel Xeon).", "r²SCAN single point with electric field gradients on a coarser k-mesh as a check (6 atoms, 1,728 k-points): 26 s on 4 vCPUs (Intel Xeon).", "r²SCAN single point (6 atoms, 800 k-points): 20 s on 4 vCPUs (Intel Xeon).", "Together these used 12 vCPU-minutes."]}}